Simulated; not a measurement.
{"formula": "Ge2SiF8", "space_group": "C2/m", "property": "effective masses", "method": {"name": "r²SCAN+rVV10 without spin–orbit coupling or phonons, as the bare bands' conductivity masses, averaged over each edge's carriers at 300 K", "program": "The DFT code and BoltzTraP2 26.3.1", "known_error": "We have no test on bands as narrow as its holes', whose masses depend strongly on the functional, and whose real carriers often hop as small polarons, while in our tests the electrons' masses of 12 semiconductors were 8% off HSE06's."}, "notes": ["A carrier's mass is the harmonic mean over directions.", "The distance to the next band is the least at one k-point, among the states within 0.1 eV of the edge.", "Coordinates of k are in the reciprocal axes of the conventional cell.", "The remaining notes are on the crystal's structure and ground state.", "The gap of a halide in r²SCAN+rVV10 is typically 25 to 35% too narrow, by our tests."], "structure": {"cell": {"a": 9.039, "b": 6.758, "c": 6.202, "beta": 122.6}, "sites": [["Ge", "4i", 0.308, 0, 0.7526], ["Si", "2a", 0, 0, 0], ["F", "4i", 0.0684, 0, 0.7957], ["F", "4i", 0.4239, 0, 0.1121], ["F", "8j", 0.1511, 0.1767, 0.1808]], "relaxed_in": "r²SCAN+rVV10", "starting_structure": "a calculated one from the Alexandria database"}, "values": {"electron_mass_mₑ": 1.1, "electron_masses_by_direction_mₑ": {"at 6° from [10−1]": 0.87, "along b": 1.2, "at 19° from [101]": 1.5}, "electron_density_of_states_mass_mₑ": 1.8, "effective_density_of_conduction_states_at_300_K_per_cm3": 6e+19, "conduction_bottom_at": "zone-boundary point k = (0.5, 0.5, −0.5)", "distance_to_the_next_conduction_band_eV": 0.88, "hole_mass_mₑ": 4.1, "hole_masses_by_direction_mₑ": {"along b": 1.8, "at 9° from the normal to the ab plane": 6.4, "at 9° from a": 33}, "hole_density_of_states_mass_mₑ": 11, "effective_density_of_valence_states_at_300_K_per_cm3": 9.6e+20, "valence_top_at": "near k = (0.61, 0.5, −0.37)", "distance_to_the_next_valence_band_eV": 0.51}, "ground_state": {"method": "r²SCAN+rVV10", "program": "dft", "energy_above_hull_meV_per_atom": 38, "magnetic_order": "none"}, "run_times": {"this_property": ["r²SCAN+rVV10 single point with band energies, 5 runs (11 atoms, 60 k-points): from 6 s (bands at 95 k-points) to 15 s (bands at 320 k-points) on 16 vCPUs (AMD EPYC), summing to 51 s.", "r²SCAN+rVV10 single point with band energies (11 atoms, 60 k-points, bands at 1 k-point): 10 s on 4 vCPUs (AMD EPYC).", "BoltzTraP2, band interpolation and Boltzmann transport (11 atoms, 2 bands, 608 irreducible k-points): 7 s on 4 vCPUs (AMD EPYC).", "Together these used 15 vCPU-minutes."]}}